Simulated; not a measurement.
{"formula": "Ba2Ti11O24", "space_group": "P1", "property": "electronic permittivity and Born charges", "method": {"name": "HSE06 perturbation theory, with the ions held, on the structure from r²SCAN", "program": "dft", "known_error": "In our tests of HSE06 on 19 crystals without moments, the electronic permittivity was typically 2% from the measured one, and at worst 35% too low."}, "notes": ["The indices and the reflectance, at normal incidence, hold well below the gap and above the vibrations, and the polarisability is by Clausius and Mossotti's relation. A single permittivity is a mean over directions, and the single index and the reflectance follow from the mean electronic permittivity. The principal indices are listed lowest first, and the birefringence is their spread.", "Tensors have x along a and y in the plane of a and b, and a Born tensor is that of the atom at its site's listed position, with a row for each direction of the field. An element's sites are numbered in the structure's order.", "The structure's stability wasn't tested in HSE06.", "The remaining notes are on the crystal's structure and ground state.", "In a wide-gap oxide of Ti, V, Nb, Ta, Mo or W, the gap in r²SCAN is typically 0 to 15% below the measured edge of absorption, by our tests."], "values": {"electronic_permittivity": 4.76, "refractive_index": 2.18, "principal_refractive_indices": [2.074, 2.191, 2.275], "birefringence": 0.201, "reflectance_below_the_gap": 0.138, "electronic_polarisability_Å3_per_formula_unit": 59.7, "electronic_permittivity_tensor": [[4.58, 0.27, 0.1], [0.27, 4.57, 0.08], [0.1, 0.08, 5.13]], "born_charges_e": [{"site": "Ba1", "mean": 3.01, "tensor": [[3.38, -0.25, -0.15], [-0.12, 3.34, -0.17], [-0.21, -0.14, 2.31]]}, {"site": "Ba2", "mean": 3.0, "tensor": [[3.5, -0.13, -0.21], [-0.13, 3.33, -0.25], [-0.24, -0.23, 2.16]]}, {"site": "Ti1", "mean": 5.37, "tensor": [[5.79, 0.55, -0.24], [0.72, 4.05, 0.43], [0.18, 0.27, 6.26]]}, {"site": "Ti2", "mean": 5.35, "tensor": [[5.58, 1.25, 0.66], [0.75, 4.46, 0.3], [0.54, 0.97, 6.02]]}, {"site": "Ti3", "mean": 5.24, "tensor": [[4.9, 1.01, -0.15], [0.58, 4.24, 0.32], [-0.33, -0.46, 6.57]]}, {"site": "Ti4", "mean": 5.36, "tensor": [[3.63, -0.22, 0.62], [-0.97, 5.98, 0.96], [0.18, 1.01, 6.49]]}, {"site": "Ti5", "mean": 5.78, "tensor": [[4.3, -0.06, 0.64], [-0.25, 6.51, 0.23], [0.41, 0.13, 6.53]]}, {"site": "Ti6", "mean": 5.27, "tensor": [[4.15, -0.26, 0.73], [-0.67, 5.14, -0.34], [1.63, -0.48, 6.52]]}, {"site": "Ti7", "mean": 5.62, "tensor": [[5.11, 0.12, 0.26], [1.2, 6.59, -0.66], [-0.18, -0.31, 5.16]]}, {"site": "Ti8", "mean": 5.61, "tensor": [[4.72, 0.03, -0.29], [1.29, 6.79, -0.4], [-0.24, -0.26, 5.32]]}, {"site": "Ti9", "mean": 5.26, "tensor": [[5.16, 0.82, -0.86], [1.02, 3.9, 1.07], [0.43, -0.09, 6.74]]}, {"site": "Ti10", "mean": 5.21, "tensor": [[5.35, 1.43, 0.97], [0.58, 3.71, -0.24], [-0.34, 0.64, 6.59]]}, {"site": "Ti11", "mean": 5.52, "tensor": [[6.2, 0.97, -0.02], [0.85, 3.92, 0.43], [0.24, 0.58, 6.43]]}, {"site": "O1", "mean": -2.62, "tensor": [[-3.02, -0.27, 0.39], [-0.19, -1.82, -0.37], [0.64, -0.31, -3.03]]}, {"site": "O2", "mean": -2.66, "tensor": [[-3.08, -0.2, -0.17], [-0.16, -1.85, 0.02], [-0.3, -0.01, -3.04]]}, {"site": "O3", "mean": -2.69, "tensor": [[-3.21, -0.2, -0.22], [-0.25, -1.77, -0.24], [-0.29, -0.23, -3.1]]}, {"site": "O4", "mean": -2.87, "tensor": [[-2.43, 1.76, -0.44], [1.6, -3.32, -0.29], [-0.4, -0.38, -2.86]]}, {"site": "O5", "mean": -2.83, "tensor": [[-2.18, 1.31, -0.58], [1.3, -3.08, -0.44], [-0.51, -0.35, -3.22]]}, {"site": "O6", "mean": -2.82, "tensor": [[-2.11, 1.09, -0.61], [1.19, -2.71, -0.52], [-0.69, -0.53, -3.64]]}, {"site": "O7", "mean": -2.57, "tensor": [[-2.08, -0.44, -0.5], [-0.33, -1.37, -0.48], [-0.53, -0.49, -4.26]]}, {"site": "O8", "mean": -2.69, "tensor": [[-1.86, -0.3, -0.1], [-0.16, -2.74, 0.06], [-0.21, -0.03, -3.46]]}, {"site": "O9", "mean": -2.74, "tensor": [[-2.11, -0.38, -0.34], [-0.24, -2.87, -0.24], [-0.29, -0.08, -3.23]]}, {"site": "O10", "mean": -2.74, "tensor": [[-2.6, -1.36, 1.73], [-1.44, -2.71, 1.58], [1.71, 1.42, -2.9]]}, {"site": "O11", "mean": -2.74, "tensor": [[-3.73, -2.2, -0.57], [-2.31, -3.26, -0.31], [-0.56, -0.26, -1.23]]}, {"site": "O12", "mean": -2.83, "tensor": [[-2.95, -1.7, 0.51], [-1.89, -2.61, 0.46], [0.52, 0.43, -2.94]]}, {"site": "O13", "mean": -2.98, "tensor": [[-3.44, -1.94, 0.08], [-1.86, -2.6, 0.07], [0.01, 0, -2.89]]}, {"site": "O14", "mean": -2.87, "tensor": [[-2.7, -1.53, 0.63], [-1.37, -2.55, 0.33], [0.66, 0.61, -3.37]]}, {"site": "O15", "mean": -2.79, "tensor": [[-2.73, -1.54, 0.18], [-1.37, -2.63, 0.32], [0.14, 0.2, -3.03]]}, {"site": "O16", "mean": -2.78, "tensor": [[-1.83, -0.23, -0.07], [-0.03, -3.42, 0.08], [-0.06, 0.14, -3.09]]}, {"site": "O17", "mean": -2.66, "tensor": [[-2.4, -0.42, -0.58], [-0.26, -4.14, -0.98], [-0.5, -0.82, -1.44]]}, {"site": "O18", "mean": -2.61, "tensor": [[-2.06, 0.35, 0.33], [0.45, -3.08, 1.32], [0.15, 1.31, -2.69]]}, {"site": "O19", "mean": -2.95, "tensor": [[-2.7, 1.74, -0.66], [1.49, -3.21, -0.24], [-0.5, -0.33, -2.93]]}, {"site": "O20", "mean": -2.96, "tensor": [[-2.62, 1.83, -0.22], [1.51, -3.36, -0.47], [-0.23, -0.52, -2.9]]}, {"site": "O21", "mean": -2.34, "tensor": [[-1.47, 0.17, -0.62], [0.08, -1.35, -0.59], [-0.66, -0.68, -4.2]]}, {"site": "O22", "mean": -2.64, "tensor": [[-2.87, -0.28, -0.55], [-0.2, -1.72, -0.06], [-0.49, -0.08, -3.34]]}, {"site": "O23", "mean": -2.51, "tensor": [[-2.89, -0.26, 0.12], [-0.21, -1.75, -0.18], [0.22, -0.13, -2.89]]}, {"site": "O24", "mean": -2.7, "tensor": [[-2.67, -0.27, 0.27], [-0.22, -2.02, -0.5], [0.09, -0.5, -3.41]]}]}, "structure": {"cell": {"a": 7.144, "b": 7.418, "c": 8.898, "alpha": 77.91, "beta": 77.63, "gamma": 84.85}, "sites": [["Ba", "1a", -0.0036, -0.0166, 0.0109], ["Ba", "1a", 0.0157, 0.0104, 0.4391], ["Ti", "1a", 0.2054, 0.5427, 0.7561], ["Ti", "1a", 0.2117, 0.541, 0.4204], ["Ti", "1a", 0.2197, 0.5194, 0.0925], ["Ti", "1a", 0.5, 0.1664, 0.9462], ["Ti", "1a", 0.4989, 0.1859, 0.6048], ["Ti", "1a", 0.5209, 0.1694, 0.2651], ["Ti", "1a", 0.5349, 0.8195, 0.4817], ["Ti", "1a", 0.5348, 0.8181, 0.8375], ["Ti", "1a", 0.8258, 0.4906, 0.3245], ["Ti", "1a", 0.8278, 0.4848, 0.004], ["Ti", "1a", 0.8415, 0.4577, 0.6691], ["O", "1a", 0.0464, 0.641, 0.931], ["O", "1a", 0.0474, 0.6461, 0.603], ["O", "1a", 0.0544, 0.6497, 0.2641], ["O", "1a", 0.3218, 0.3952, 0.5963], ["O", "1a", 0.3264, 0.395, 0.9247], ["O", "1a", 0.3398, 0.4068, 0.2626], ["O", "1a", 0.3632, 0.0905, 0.1489], ["O", "1a", 0.3655, 0.0658, 0.8159], ["O", "1a", 0.3735, 0.0702, 0.4731], ["O", "1a", 0.3507, 0.7287, 0.0121], ["O", "1a", 0.3564, 0.7392, 0.3896], ["O", "1a", 0.3777, 0.7274, 0.6969], ["O", "1a", 0.6486, 0.2859, 0.7236], ["O", "1a", 0.6595, 0.2865, 0.4011], ["O", "1a", 0.6694, 0.2695, 0.0569], ["O", "1a", 0.6514, 0.9482, 0.6178], ["O", "1a", 0.6678, 0.9567, 0.9271], ["O", "1a", 0.6882, 0.9641, 0.2993], ["O", "1a", 0.7062, 0.6075, 0.8319], ["O", "1a", 0.7131, 0.618, 0.4952], ["O", "1a", 0.7141, 0.6061, 0.1613], ["O", "1a", 0.9808, 0.3551, 0.8253], ["O", "1a", 0.9846, 0.3567, 0.1634], ["O", "1a", 0.9841, 0.3625, 0.4936]], "relaxed_in": "r²SCAN", "starting_structure": "a calculated one from the Materials Project"}, "ground_state": {"method": "r²SCAN", "program": "dft", "energy_above_hull_meV_per_atom": 29, "magnetic_order": "none"}, "run_times": {"this_property": ["HSE06 single point (37 atoms, 8 k-points): 1.7 min on 16 vCPUs (Intel Xeon).", "HSE06 DFPT permittivity and Born charges with their ground state (37 atoms, 8 k-points, further k-points of its own for the field's response): 7.8 min on 16 vCPUs (Intel Xeon).", "Together these used 2.5 vCPU-hours."]}}